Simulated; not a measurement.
{"defect": "interstitial H", "place": "0.4 Å into the amorphous Al₂O₃ from interface 2, bixbyite In₂O₃(001) over amorphous Al₂O₃", "stack": "amorphous Al₂O₃ on bixbyite In₂O₃(001)", "series": ["interstitial H in a stack of amorphous Al₂O₃ on bixbyite In₂O₃(001), by its depth at interface 2, bixbyite In₂O₃(001) over amorphous Al₂O₃"], "model": "The clean cell has 230 atoms and is 10.2 × 10.2 Å in the plane. It repeats 15 Å of bixbyite In₂O₃ and 12 Å of amorphous Al₂O₃, with no vacuum. The periodic stack has 15 Å of bixbyite In₂O₃(001), at its own lattice, and 12 Å of amorphous Al₂O₃, with two abrupt interfaces and no hydrogen. The glass was melted and quenched between the crystal's faces, with springs to keep the crystal whole, on the learned potential NEP89, and then annealed on the learned potential PET-MAD, while a restraint kept the layers from polarising along the normal. This one was chosen from 8 that r²SCAN relaxed, by their energies, gaps, built-in fields and odd coordinations. r²SCAN aged it by keeping whichever of 140 local disturbances lowered it, and relaxed its atoms and its period. It is one model of many possible local structures. The disorder of so small a cell leaves a built-in field of about 0.5 V/nm in the film, in HSE06, which shifts its levels with depth.", "method": "Plane-wave PAW DFT in our DFT code, with waves that fade out about a cutoff of 510 eV and end at 561, the one k-point (¼, ¼, ¼) and 0.01 eV of Gaussian smearing. The meta-GGA r²SCAN and the screened hybrid HSE06 each relaxed all the atoms, at a fixed lattice. The learned potential PET-MAD, which knows no charge, relaxed 70 starts near this site and proposed 32 forms. Rough neutral single points, and then the relaxed states' orbitals, suggested which charges could be stable with the Fermi level between about 0.0 and 4.2 eV on HSE06's scale below. No charge past ±4 was tried, nor past ±2 in a cell that differs from the clean one only by an O atom or an added H. r²SCAN relaxed the likeliest forms, and some that were built by rule, with the charge +1, 0 or −1. In each charge that it held, it also relaxed any new form among the lowest two that another learned potential found from those forms and 32 or more distortions. That search had two rounds, whose starts and forms are counted together, repeats included. The second had more and other distortions, and handed up to twice as many forms to r²SCAN. HSE06 relaxed the lowest of them and further starts, with the charge +1, 0 or −1. Each charge's lowest state was then solved again, in every functional, with a free spin and a search for lower electronic states. A charge counts only if it stays at the defect. Its periodic images are removed by this study's own solution of Komsa and Pasquarello's model, with a Gaussian charge and a fitted dipole between layers of calculated permittivity, lined up at the far atoms. As a check, HSE06 relaxed each state again in a cell of twice the area, without that search. A layer's band edges are calculated apart, in the same functional on a k-mesh, and lined up by the potential at its inner atoms. They are the bulk material's, and lack a thin layer's confinement, though a monolayer's are those of the lone sheet. A crystal's have r²SCAN's shift from spin–orbit coupling, which nothing else has, and a glass's lie in the tails of its bands. No energy has vibrations or temperature.", "known_errors": "Against 10 measured levels of dangling bonds at Si and SiC under SiO₂, HSE06 was 0.58 eV off on average (28% of the gap). That failed our check, as it did no better between like cases than predicting no change. On Si its +1/0 levels were on average 0.31 eV too low (28%), and its 0/−1 levels 0.13 eV too high (12%). On SiC those of a C adatom over a second-layer C, which may not be the measured centre, were 2.01 eV too high (62%). Against 46 measured levels of main-group defects in bulk crystals, placed in the middle of such stacks' channels, HSE06 gave a value for 43, and was 0.13 eV off on average (7% of the gap). That missed our marks, but beat predicting no change between like cases. Against 24 measured levels of transition metals placed likewise, HSE06 was 0.18 eV off on average (13% of the gap). That passed our check. Against 9 measured levels in insulators, which are less surely assigned, HSE06 gave a value for 7, and was 0.54 eV off on average (8% of the insulator's calculated gap), mostly too low. That missed our marks, but beat predicting no change between like cases. Against 36 measured valence offsets at insulators, HSE06 was 0.73 eV off on average (36% of their size), mostly too low. That missed our marks, but beat predicting no change between like cases. HSE06's isotropic hyperfine couplings were a median of 22% from 9 measured ones. That missed our marks, but beat predicting no change between like cases. A 4×4 k-mesh moved r²SCAN's formation energies of seven defects by up to 0.03 eV (about 1%) in a stack on Si that is 12 Å wide, and a Si vacancy's by 0.18 eV (about 5%) in one of 11 Å. The search for forms had one round unless the method says two, and it can miss a lower one, above all in a glass. After one round, a harder search put some charge over 0.1 eV lower in r²SCAN in 18 of 70 random defects, by 0.55 eV on average (19% of those formation energies) and up to 1.3. After two, a third round did so in 8 of 50 others, by 0.47 eV on average (23% of those formation energies) and up to 1.0. A state with fewer than two unpaired electrons had our DFT code's light search for lower electronic states, and its standard one lowered none of 180 such states. In 139 defects, VASP's r²SCAN levels on the same structures differed by 0.02 eV on average (0.8% of the first layer's HSE06 gap).", "notes": ["The defect may have further levels in its own layer's wider gap, since a charge whose orbital lies in the bands of bixbyite In₂O₃ can't be kept on it here.", "In HSE06 the valence band of amorphous Al₂O₃ reaches into the gap of bixbyite In₂O₃, to 0.45 eV, so a level or a Fermi level under that lies in that band.", "At a level outside the gap of bixbyite In₂O₃, one of the two charges would in time give its carrier to those bands. It stays at the defect here, since this thin cell's gap is wider or its own atoms hold it."], "conventions": "Edges, levels and orbitals count from each functional's own valence edge of bixbyite In₂O₃, where that layer comes nearest to the defect. A formation energy has the Fermi level there, and exchanges atoms with H₂ molecules. Atoms keep their numbers in the clean stack. The near atoms' places count from the defect's centre, with z across the layers. Each is at its periodic image nearest that, so a bond may cross the cell's edge. An IAO charge is an atom's charge in our DFT code's intrinsic atomic orbitals. A distortion includes any shift of whole layers against each other, which so small a cell can exaggerate.", "band_edges_eV": {"HSE06": {"bixbyite In₂O₃": {"valence": 0.0, "conduction": 2.6}, "amorphous Al₂O₃": {"valence": 0.45, "conduction": 5.89}}, "HISS": {"bixbyite In₂O₃": {"valence": 0.0, "conduction": 3.55}, "amorphous Al₂O₃": {"valence": 0.38, "conduction": 6.89}}, "TASK": {"bixbyite In₂O₃": {"valence": 0.0, "conduction": 2.67}, "amorphous Al₂O₃": {"valence": 0.52, "conduction": 6.64}}, "r²SCAN": {"bixbyite In₂O₃": {"valence": 0.0, "conduction": 1.67}, "amorphous Al₂O₃": {"valence": 0.54, "conduction": 4.91}}, "G₀W₀ from HSE06, in the bulk crystal, on HSE06's scale, with no like correction to the defect's levels": {"known_error": "G₀W₀'s edges aren't shown to be better than the hybrids'. It has no vertex terms or vibrations, its gap of Si is 1.41 eV, or 26% over the 1.12 measured at room temperature, and a start from r²SCAN made seven crystals' gaps 6 to 15% narrower.", "bixbyite In₂O₃": {"valence": -0.86, "conduction": 2.54}}}, "lowest held charges as the Fermi level rises through the gap of bixbyite In₂O₃": {"HSE06": ["+1"], "HISS": ["+1"], "TASK": ["+1"], "r²SCAN": ["+1"]}, "charge_transition_levels": [{"charges": "+1/−1", "eV": {"HSE06": 4.2, "HISS": 4.8, "TASK": 3.68, "r²SCAN": 3.45}, "against bixbyite In₂O₃": {"over the conduction edge": ["HSE06", "HISS", "TASK", "r²SCAN"]}, "in_HSE06": {"both_charges_can_be_the_lowest": true, "mass_weighted_distortion_angstrom_root_u": 10.8, "note": "The two charges differ in their bonds, so the distortion and any relaxation energy include that rebonding, which may have a barrier.", "from the edges of bixbyite In₂O₃, eV": {"over_valence": 4.2, "under_conduction": -1.6}, "from the edges of amorphous Al₂O₃, eV": {"over_valence": 3.75, "under_conduction": 1.68}, "eV in a cell of twice the area": 4.18}}], "charge_states": [{"charge": "+1", "formation_energy_eV": {"HSE06": -3.46, "HISS": -4.08, "r²SCAN": -2.66}, "in_HSE06": {"net_spin_moment_mu_B": 0, "atoms": [{"atom": "H231", "bonds_angstrom": {"O185": 0.968}, "iao_charge": 0.4}, {"atom": "In7", "bonds_angstrom": {"O207": 2.126, "O89": 2.13, "O108": 2.161, "O167": 2.209, "O96": 2.214}, "iao_charge": 1.27, "iao_charge_in_the_clean_stack": 1.27}, {"atom": "O185", "bonds_angstrom": {"H231": 0.968, "Al154": 1.85, "In2": 2.165}, "bond_angles_degrees": [99.4, 106.7, 119.8], "iao_charge": -0.74, "iao_charge_in_the_clean_stack": -0.86}, {"atom": "Al128", "bonds_angstrom": {"O221": 1.75, "O213": 1.794, "O196": 1.815, "O228": 1.848}, "bond_angles_degrees": [94.5, 95.1, 100.8, 105.6, 125.8, 138.7], "iao_charge": 1.36, "iao_charge_in_the_clean_stack": 1.32}, {"atom": "O204", "bonds_angstrom": {"Al150": 1.799, "Al157": 1.888, "Al139": 1.962}, "bond_angles_degrees": [92.1, 95.4, 163.2], "iao_charge": -0.89, "iao_charge_in_the_clean_stack": -0.88}, {"atom": "Al133", "bonds_angstrom": {"O180": 1.864, "O217": 1.878, "O210": 1.919, "O165": 1.994, "O221": 1.995, "O230": 2.155}, "iao_charge": 1.33, "iao_charge_in_the_clean_stack": 1.32}, {"atom": "O196", "bonds_angstrom": {"Al158": 1.776, "Al128": 1.815, "Al150": 2.057}, "bond_angles_degrees": [97.9, 117.6, 144.5], "iao_charge": -0.89, "iao_charge_in_the_clean_stack": -0.88}, {"atom": "Al139", "bonds_angstrom": {"O109": 1.823, "O212": 1.837, "O175": 1.873, "O179": 1.88, "O204": 1.962}, "iao_charge": 1.28, "iao_charge_in_the_clean_stack": 1.28}], "new_bonds_angstrom": {"Al133–O230": 2.16, "Al139–O204": 1.96, "O185–H231": 0.97}, "broken_bonds_angstrom": {"In7–O185": 2.59, "Al128–O204": 2.72, "Al133–O196": 2.92, "Al139–O167": 2.67}, "largest_move_of_a_host_atom_angstrom": {"within 5 Å": 0.35, "beyond": 0.52}, "included_correction_for_periodic_images_eV": 0.05, "near_atoms_angstrom": {"H231": [0.0, 0.0, 0.0], "O185": [-0.35, 0.68, 0.59], "O167": [-1.08, -1.78, -0.62], "Al154": [-1.17, 1.95, -0.49], "O111": [-1.86, 0.58, -1.52], "In7": [-1.82, -1.29, 1.4], "O192": [1.72, -2.07, 0.16], "In2": [1.01, 1.97, 1.67], "Al149": [0.51, -2.45, -1.21], "O186": [0.88, -1.06, -2.62], "O214": [-0.26, 2.3, -2.08], "O105": [1.95, 0.28, 2.52], "Al123": [-2.54, -1.13, -1.61], "O211": [-0.13, 3.36, 0.26], "O89": [-0.36, -2.07, 2.74], "O218": [2.53, 1.23, -2.15], "O207": [-3.46, -0.79, 0.14], "O96": [-2.58, 0.26, 2.78], "O228": [-1.93, -1.52, -3.33], "O212": [-0.21, -4.16, -0.71], "O108": [-3.2, -2.47, 2.58], "Al139": [-1.98, -4.22, -1.2], "O179": [-3.36, -3.04, -1.66], "O109": [-2.42, -4.38, 0.56], "O175": [-2.62, 4.2, -1.51], "O165": [0.05, -2.48, -4.94], "O204": [-1.57, -4.42, -3.11], "Al157": [-2.47, 4.09, -3.32], "Al128": [-2.74, -2.51, -4.67], "O221": [-2.11, -1.55, -5.98], "Al150": [-0.71, -4.62, -4.68], "O213": [-4.47, -2.63, -4.2], "O217": [-0.13, -0.6, -7.21], "Al133": [-0.52, -2.4, -6.85], "O196": [-2.51, -4.09, -5.53], "O230": [1.63, -2.31, -6.9], "O210": [-0.12, -4.23, -6.44], "Al158": [-3.23, 4.93, -6.69], "O180": [-1.3, -2.58, -8.53]}}, "change of HSE06's formation energy in a cell of twice the area, eV": 0.04, "higher_forms_without_the_electronic_search": {"r²SCAN": [{"eV_higher": 0.18, "net_spin_moment_mu_B": 0, "new_bonds_angstrom": {"Al133–O230": 2.11, "Al139–O204": 1.94, "O167–H231": 0.99}, "broken_bonds_angstrom": {"Al128–O204": 2.78, "Al133–O196": 2.95, "Al139–O167": 2.93}}, {"eV_higher": 0.37, "net_spin_moment_mu_B": 0, "new_bonds_angstrom": {"O192–H231": 0.99}, "broken_bonds_angstrom": {"In4–O192": 2.68, "Al137–O192": 2.75}}, {"eV_higher": 0.49, "net_spin_moment_mu_B": 0, "new_bonds_angstrom": {"O111–H231": 0.99, "Al133–O230": 2.09, "Al139–O204": 1.97}, "broken_bonds_angstrom": {"Al128–O204": 2.81, "Al133–O196": 2.99, "Al139–O167": 2.47}}]}}, {"charge": "−1", "formation_energy_eV": {"HSE06": 4.95, "HISS": 5.52, "r²SCAN": 4.24}, "in_HSE06": {"net_spin_moment_mu_B": 0, "atoms": [{"atom": "H231", "bonds_angstrom": {"In8": 1.696}, "iao_charge": -0.2}, {"atom": "In8", "bonds_angstrom": {"H231": 1.696, "O96": 2.102, "O92": 2.181, "O106": 2.306, "O207": 2.402}, "iao_charge": 1.13, "iao_charge_in_the_clean_stack": 1.25}, {"atom": "O177", "bonds_angstrom": {"Al142": 1.813, "Al154": 1.829, "In5": 2.197}, "bond_angles_degrees": [100.8, 105.8, 131.2], "iao_charge": -0.87, "iao_charge_in_the_clean_stack": -0.83}], "new_bonds_angstrom": {"In8–H231": 1.7}, "broken_bonds_angstrom": {"In8–O177": 2.67}, "largest_move_of_a_host_atom_angstrom": {"within 5 Å": 0.31, "beyond": 0.16}, "localised_orbitals": [{"eV": 1.34, "spin": "both", "filling": 1.0, "share_on_the_near_atoms": 0.85, "largest_shares": {"H231": 0.29, "O106": 0.16, "O177": 0.08, "O202": 0.08}}], "included_correction_for_periodic_images_eV": 0.07, "near_atoms_angstrom": {"O185": [-0.4, 0.68, 0.78], "Al154": [-1.0, 1.85, -0.41], "In7": [-1.65, -1.0, 1.35], "O111": [-1.76, 0.54, -1.49], "O167": [-1.15, -2.01, -0.72], "O192": [1.71, -2.1, 0.12], "In2": [1.02, 1.94, 1.67], "Al149": [0.54, -2.49, -1.27], "O186": [0.95, -1.12, -2.68], "O214": [-0.16, 2.27, -2.04], "Al123": [-2.54, -1.09, -1.61], "O105": [2.0, 0.3, 2.58], "O211": [0.05, 3.38, 0.3], "O89": [-0.32, -2.0, 2.73], "O207": [-3.42, -0.76, 0.15], "O218": [2.63, 1.18, -2.17], "O177": [-2.49, 2.68, 0.26], "O96": [-2.63, 0.39, 2.83], "In8": [-4.17, 1.04, 1.55], "In5": [-1.57, 4.15, 1.61], "Al142": [-3.85, 3.55, -0.56], "H231": [-4.85, 2.23, 0.55], "O92": [4.73, -0.13, 2.9], "O106": [4.94, 2.68, 2.79]}}, "change of HSE06's formation energy in a cell of twice the area, eV": 0.0, "higher_forms_without_the_electronic_search": {"r²SCAN": [{"eV_higher": 0.23, "net_spin_moment_mu_B": 0, "new_bonds_angstrom": {"In3–O212": 2.25, "Al139–H231": 1.79, "Al149–H231": 1.74}, "broken_bonds_angstrom": {"Al150–O196": 2.76}}, {"eV_higher": 0.34, "net_spin_moment_mu_B": 0, "new_bonds_angstrom": {"Al154–H231": 1.66}, "broken_bonds_angstrom": {"Al154–O177": 3.07}}, {"eV_higher": 0.84, "net_spin_moment_mu_B": 0, "new_bonds_angstrom": {"In3–O212": 2.38, "Al149–H231": 1.66}, "broken_bonds_angstrom": {"Al149–O212": 2.99}}, {"eV_higher": 0.94, "net_spin_moment_mu_B": 0, "new_bonds_angstrom": {"O111–Al145": 2.16, "Al124–H231": 1.59, "Al139–O204": 1.93, "Al155–H231": 1.68}, "broken_bonds_angstrom": {"Al128–O204": 2.92, "Al133–O196": 2.62, "Al139–O167": 2.67}}]}}], "charges_tried_and_not_held": {"HSE06": {"0": "an electron lay in the stack's own empty states, wholly or in part"}, "r²SCAN": {"0": "an electron lay in the stack's own empty states, wholly or in part"}}, "agreement_of_the_functionals": {"formation_energies_of_one_sign": "2 of 2"}, "levels_in_a_second_code_eV": {"about": "Single points in VASP 6.6.1, at 600 eV in r²SCAN and 450 eV in HSE06, on the same structures, in the lowest of the spins tried and with no test of where the charge lies, with the same correction, and lined up with our DFT code's band edges by the middle of the clean cell's gap.", "r²SCAN": {"+1/−1": 3.43}}, "run_times": ["r²SCAN relaxation in our DFT code, 25 runs (230 to 231 atoms): 73 to 933 s each on 16 vCPUs (AMD EPYC, AMD EPYC 9755, Intel Xeon, Intel Xeon 6975P-C, Intel Xeon Platinum 8259CL).", "search of the defect's forms with the learned potential PET-MAD, 2 runs (231 atoms): 259 to 283 s each on 16 vCPUs (AMD EPYC, Intel Xeon).", "r²SCAN single point with a search for lower states in our DFT code, 3 runs (230 to 231 atoms): 100 to 392 s each on 16 vCPUs (AMD EPYC, Intel Xeon).", "r²SCAN rough single points on the proposed forms in our DFT code, 8 runs (231 atoms): 73 to 308 s each on 16 vCPUs (AMD EPYC, Intel Xeon).", "relaxations with a learned potential, and not DFT, 4 runs (231 atoms): 10 to 16 s each on one shared H100.", "HSE06 relaxation in our DFT code, 4 runs (230 to 231 atoms): 186 to 1,647 s each on 16 vCPUs (AMD EPYC, Intel Xeon).", "HSE06 single point with a search for lower states in our DFT code, 3 runs (230 to 231 atoms): 371 to 585 s each on 32 vCPUs (AMD EPYC, Intel Xeon).", "HISS single point with a search for lower states in our DFT code, 2 runs (231 atoms): 45 to 47 s each on one H100.", "HISS single point with a search for lower states in our DFT code (230 atoms): 462 s on 32 vCPUs (AMD EPYC).", "TASK single point with a search for lower states in our DFT code (231 atoms): 11 s on one H100.", "TASK single point with a search for lower states in our DFT code, 2 runs (230 to 231 atoms): 94 to 147 s each on 16 vCPUs (AMD EPYC, Intel Xeon).", "HSE06 relaxation in our DFT code (460 atoms): 26 s on one H200.", "HSE06 relaxation in our DFT code, 2 runs (461 atoms): 33 to 48 s each on one H100."]}